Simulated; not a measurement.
{"formula": "Sr4CaFe5O15", "space_group": "P4/m", "property": "Bader charges", "method": {"name": "r²SCAN+U (U = 2.5 eV on Fe), with Bader's analysis of the density", "program": "our DFT code", "known_error": "In our tests on over 100 crystals, our DFT code's and VASP's mean charges of an element differed by 0.01 e in the median, and by about 0.3 e at most, in perchlorates, where our DFT code's match a calculation with all the electrons."}, "notes": ["A Bader charge is not an oxidation state: in a salt it's usually smaller, and in an alloy it also counts how the atoms share the space.", "Our own script averages the atoms' charges, and gives any maximum of the density on a bond between two like atoms of a non-metal or metalloid to those atoms.", "Electrons between the atoms, as in an electride, count as an atom's unless the density has a maximum there.", "The remaining notes are on the crystal's structure and ground state.", "r²SCAN+U can choose the wrong magnetic order, or give one to a crystal that really has none."], "caution": "The crystal's structure or ground state is in some doubt; see the notes after the results.", "structure": {"cell": {"a": 8.58, "c": 3.834}, "sites": [["Sr", "4j", 0.1993, 0.3996, 0], ["Ca", "1a", 0, 0, 0], ["Fe", "1d", 0.5, 0.5, 0.5], ["Fe", "4k", 0.0995, 0.702, 0.5], ["O", "1c", 0.5, 0.5, 0], ["O", "2f", 0, 0.5, 0.5], ["O", "4j", 0.0983, 0.7051, 0], ["O", "4k", 0.0976, 0.1962, 0.5], ["O", "4k", 0.2997, 0.6025, 0.5]], "relaxed_in": "r²SCAN+U (U = 2.5 eV on Fe)", "starting_structure": "a calculated one from the Materials Project"}, "values": {"mean_charges_e": {"Sr": 1.63, "Ca": 1.65, "Fe": 1.97, "O": -1.2}, "mean_basin_volumes_Å3": {"Sr": 15.0, "Ca": 11.8, "Fe": 6.6, "O": 11.8}}, "ground_state": {"method": "r²SCAN+U", "program": "our DFT code", "energy_above_hull_meV_per_atom": 10, "magnetic_order": "ferromagnetic"}, "notes_on_the_results": {"notes": ["The remaining notes are on the crystal's structure and ground state.", "The Fe ions lie on a symmetry axis and, by a rough count from the net moment, may have their d level partly filled, and no run started from a Jahn–Teller distortion that alternates from ion to ion. So r²SCAN+U could have missed a gap that needs such a distortion, or an order of the orbitals or charges.", "The crystal comes out as a metal with its U, which suits insulators: a U favours moments, and an order of charges or orbitals that would open a gap can be missed."]}, "run_times": {"this_property": ["Our DFT code, r²SCAN+U single point with Bader charges (25 atoms, 288 k-points, spin-polarised): 60 s on 16 vCPUs (AMD EPYC)."]}}